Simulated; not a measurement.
{"formula": "C10H9N3O2S2", "space_group": "P-1", "property": "relaxed structure and formation energy", "method": {"name": "r²SCAN+rVV10", "program": "dft", "known_error": "On molecular and organic crystals with hydrogen in our tests, none with a Hubbard U, it put 14 formation energies 0.1 eV per atom below their measured enthalpies, and made volumes 5% too small, on average. Its competing phases and elements may have used any of our builds. Put on one zero, their energies agreed within 0.13 meV per atom in nine of ten, but about one magnetic run in fifty ended in another state."}, "notes": ["The hull is built from a list of measured and predicted phases of these elements, in the same method. Most of those were relaxed by a learned potential and then loosely by DFT, which in a few left the potential's cell as it was.", "The formation energy leaves out zero-point energy, which matters with so much hydrogen, and in our tests those of compounds rich in N–H bonds lay 0.06 to 0.19 eV per atom below their measured enthalpies.", "The cohesive energy is relative to free atoms, and not to free molecules.", "An organic compound can lie far above the hull and still keep, since its bonds change only over high barriers.", "The groups are judged by their atoms' distances, and leave out bonds to metals.", "A label such as C1 counts that element's sites, in the structure's order.", "The formation energy is relative to graphite, H₂ molecules, O₂ molecules, N₂ molecules and orthorhombic S₈.", "Our list of phases has no other structure of this formula, so none was compared."], "caution": "Some of these results are doubtful; see the notes after them.", "structure": {"cell": {"a": 6.07, "b": 7.927, "c": 11.885, "alpha": 82.62, "beta": 76.42, "gamma": 89.75}, "sites": [["C", "2i", 0.0108, 0.3252, 0.1551], ["C", "2i", 0.1458, 0.2608, 0.6827], ["C", "2i", 0.2363, 0.8592, 0.5624], ["C", "2i", 0.24, 0.7036, 0.9779], ["C", "2i", 0.2626, 0.9913, 0.627], ["C", "2i", 0.2842, 0.1791, 0.2321], ["C", "2i", 0.3663, 0.7164, 0.5644], ["C", "2i", 0.4222, 0.9788, 0.6931], ["C", "2i", 0.4432, 0.167, 0.3034], ["C", "2i", 0.4724, 0.2996, 0.3686], ["H", "2i", 0.0239, 0.3546, 0.6639], ["H", "2i", 0.1056, 0.2178, 0.7767], ["H", "2i", 0.1104, 0.871, 0.5107], ["H", "2i", 0.2691, 0.0712, 0.185], ["H", "2i", 0.2499, 0.43, 0.3124], ["H", "2i", 0.3169, 0.3176, 0.6554], ["H", "2i", 0.3436, 0.615, 0.5148], ["H", "2i", 0.3868, 0.4787, 0.9225], ["H", "2i", 0.4486, 0.0783, 0.7435], ["O", "2i", 0.1224, 0.1243, 0.6188], ["O", "2i", 0.3516, 0.4413, 0.3664], ["N", "2i", 0.1327, 0.5517, 0.8431], ["N", "2i", 0.161, 0.3136, 0.2233], ["N", "2i", 0.267, 0.5706, 0.9163], ["S", "2i", 0.0143, 0.8184, 0.9439], ["S", "2i", 0.3931, 0.75, 0.0699]], "relaxed_in": "r²SCAN+rVV10", "before_relaxation": {"source": "a measured one from the Crystallography Open Database", "space_group": "P-1", "cell": {"a": 6.227, "b": 8.068, "c": 11.969, "alpha": 83.03, "beta": 77.99, "gamma": 87.9}, "sites": [["C", "2i", 0.0108, 0.3255, 0.1529], ["C", "2i", 0.1422, 0.2562, 0.6826], ["C", "2i", 0.237, 0.8596, 0.5647], ["C", "2i", 0.2411, 0.7037, 0.9768], ["C", "2i", 0.2627, 0.9871, 0.6288], ["C", "2i", 0.2856, 0.1846, 0.2311], ["C", "2i", 0.3658, 0.7186, 0.5667], ["C", "2i", 0.4197, 0.9727, 0.6944], ["C", "2i", 0.4464, 0.1714, 0.3017], ["C", "2i", 0.4762, 0.2999, 0.3665], ["H", "2i", 0.0401, 0.3434, 0.6666], ["H", "2i", 0.1121, 0.2189, 0.7635], ["H", "2i", 0.1309, 0.8701, 0.5198], ["H", "2i", 0.268, 0.0955, 0.1914], ["H", "2i", 0.2721, 0.4354, 0.3187], ["H", "2i", 0.2891, 0.2979, 0.6596], ["H", "2i", 0.3471, 0.6347, 0.5229], ["H", "2i", 0.3576, 0.5018, 0.9258], ["H", "2i", 0.438, 0.0587, 0.7366], ["O", "2i", 0.1204, 0.1207, 0.6207], ["O", "2i", 0.3562, 0.4433, 0.3654], ["N", "2i", 0.129, 0.5512, 0.8453], ["N", "2i", 0.1641, 0.3168, 0.2209], ["N", "2i", 0.2659, 0.572, 0.9179], ["S", "2i", 0.0172, 0.818, 0.9421], ["S", "2i", 0.3934, 0.7518, 0.0668]]}}, "values": {"formation_energy_eV_per_atom": -0.099, "energy_above_hull_meV_per_atom": 275, "cohesive_energy_eV_per_atom": 4.88, "band_gap_eV": 1.63, "gap_is_direct": true, "least_direct_gap_eV": 1.63, "density_g_per_cm3": 1.61, "volume_Å3_per_atom": 10.6, "magnetic_order": "none", "covalent_groups_of_non_metals_per_formula_unit": {"C10H9N3O2S2": 1}, "dimensions_of_bonding": 0, "is_polar": false, "nearest_neighbours_Å": {"H–O": 1.0, "H–N": 1.04, "C–H": 1.08, "C–N": 1.3, "C–O": 1.34, "C–C": 1.38, "C–S": 1.67}, "neighbours": {"C1": "2 N at 1.30 and 1.35 Å (122° apart) and 1 S at 1.77 Å", "C2": "3 H at 1.09 Å and 1 O at 1.43 Å", "C3, C7 and C8": "1 H at 1.08 Å and 2 C at 1.38 to 1.41 Å (C–C–C 120 to 121°)", "C4": "1 N at 1.35 Å and 2 S at 1.67 and 1.74 Å", "C5 and C10": "1 O at 1.34 to 1.36 Å and 2 C at 1.38 to 1.42 Å", "C6": "1 H at 1.10 Å, 1 N at 1.31 Å and 1 C at 1.42 Å (N–C–C 121°)", "C9": "3 C (1 at 1.41 and 2 at 1.42 Å)", "H1, H2, H3, H4, H6, H7 and H9": "1 C at 1.08 to 1.10 Å", "H5": "1 O at 1.00 Å, facing 1 N at 1.67 Å (O–H···N 148°)", "H8": "1 N at 1.04 Å, facing 1 S at 2.25 Å (N–H···S 171°)", "O1": "2 C at 1.36 and 1.43 Å (117° apart)", "O2": "1 H at 1.00 Å and 1 C at 1.34 Å", "N1": "1 C at 1.30 Å and 1 N at 1.35 Å (C–N–N 110°)", "N2": "2 C at 1.31 and 1.35 Å (121° apart)", "N3": "1 H at 1.04 Å, 1 N at 1.35 Å and 1 C at 1.35 Å (N–N–C 120°)", "S1": "2 C at 1.74 and 1.77 Å (89° apart)", "S2": "1 C at 1.67 Å"}, "lowest_mixture_of_other_formulas": [{"formula": "NH4CH2O2N", "space_group": "Ibam", "share_of_atoms": 0.393, "formation_energy_eV_per_atom": -0.731, "structure_is_from": "the Materials Project"}, {"formula": "C", "share_of_atoms": 0.349}, {"formula": "(NH4)2S5", "space_group": "P2_1/c", "share_of_atoms": 0.227, "formation_energy_eV_per_atom": -0.3, "structure_is_from": "the Materials Project"}, {"formula": "(NH4)2SO4", "space_group": "Pna2_1", "share_of_atoms": 0.021, "formation_energy_eV_per_atom": -0.92, "structure_is_from": "the Materials Project"}, {"formula": "N2", "space_group": "P4_2/mnm", "share_of_atoms": 0.011, "formation_energy_eV_per_atom": -0.047, "structure_is_from": "the Materials Project"}], "energy_above_that_mixture_meV_per_atom": 275}, "measured": ["Measured at 291 K: a = 6.227 Å, b = 8.068 Å, c = 11.969 Å, α = 83.03°, β = 77.99° and γ = 87.90° (Kargar et al., Acta Crystallographica E, 2011; COD 2232649). The relaxed volume is 5.6% smaller. In the measured cell, the relaxed fractional coordinates put every atom but H within 0.06 Å of its measured place, and every H within 0.26 Å. A measured place of H is often rough, above all where it was found with X-rays, which hardly see H and put it too near the atom that it is bonded to."], "notes_on_the_results": {"notes": ["DFT reaches this structure both by itself and after a learned potential has taken the relaxation's first steps. No distortion of lower symmetry was looked for, except any that an order of spins or orbitals brings, so the crystal may be unstable against one.", "Its volume ends 6% smaller than in the measured structure from which it began. The calculation leaves out thermal and zero-point expansion.", "The strongest bonds, judged by their lengths, form separate C₁₀H₉O₂N₃S₂ groups, and the shortest contact between those is H–S at 2.25 Å. Between atoms other than H it is C–N at 3.15 Å.", "No moments survive from a start with parallel spins.", "The band gap is direct, at the zone-boundary point k = (0, 0, 0.5). The conduction bands are as low at the zone-boundary point k = (0, 0.5, 0), to within 0.01 eV. Here k is in the reciprocal axes of the conventional cell.", "In our tests on crystals of molecules, so narrow a gap in r²SCAN+rVV10 was typically 25 to 40% narrower than HSE06's, which may itself be too narrow."]}, "run_times": {"relaxation_and_ground_state": ["The learned potential PET-MAD, first guess at the structure, which DFT may not use (52 atoms): 32 s on 4 vCPUs (AMD EPYC).", "r²SCAN+rVV10 single point, 2 runs (52 atoms, spin-polarised): 14 s (18 k-points) and 17 s (20 k-points) on 16 vCPUs (AMD EPYC).", "r²SCAN+rVV10 relaxation, 5 runs (52 atoms): from 10 s (20 k-points, 2 steps) to 57 s (18 k-points, 15 steps) on 16 vCPUs, summing to 2.2 min.", "r²SCAN+rVV10 single point with band energies, 3 runs (52 atoms, 20 k-points): from 17 s (bands at 45 k-points) to 31 s (bands at 104 k-points) on 16 vCPUs (AMD EPYC), summing to 66 s.", "Together these used 63 vCPU-minutes."]}}